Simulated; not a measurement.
{"formula": "Tl2VBr5", "space_group": "Cmcm", "property": "refractive index and optical absorption", "method": {"name": "r²SCAN+U+rVV10 by independent particles, moved to HSE06's gap, without excitons, local fields, phonons or spin–orbit coupling", "program": "dft", "known_error": "We have no test on magnets, and in our tests on 54 other crystals with direct gaps over 1.2 eV, it missed the refractive index measured below the gap by 3% on average."}, "notes": ["In a magnet one shift for all transitions is crude, and those within an ion's own shell, which colour many such crystals, are missing. If p, d or f levels of Tl form a band edge, spin–orbit coupling mixes them, which can brighten a weak or forbidden transition, though not one that parity forbids, and can shrink the spread between polarisations.", "HSE06 can hold up moments and open a false gap in a compound that is really a metal, as many with one d electron or a mixed valence are.", "The onsets share the error of HSE06's gap. In our tests on 44 magnetic insulators of 3d metals, HSE06 missed the measured gap, mostly an edge of absorption, by 0.7 eV on average, and was usually too wide.", "The remaining notes are on the crystal's structure and ground state.", "In our tests on five chlorides and bromides, the gap in r²SCAN with a U was up to 1.5 eV too narrow.", "r²SCAN+U+rVV10 can choose the wrong magnetic order, or give one to a crystal that really has none."], "values": {"refractive_index_at_long_wavelengths": 2.13, "electronic_permittivity": 4.53, "refractive_index_at_589_nm": 2.3, "refractive_index_at_589_nm_by_polarisation": {"along a": 2.33, "along b": 2.31, "along c": 2.25}, "birefringence_at_long_wavelengths": 0.016, "birefringence_at_589_nm": 0.077, "abbe_number": null, "onset_of_direct_absorption_at_1_per_μm_eV": 2.29, "onset_above_band_gap_eV": 0.07, "onset_of_direct_absorption_at_10_per_μm_eV": 4.02, "direct_absorption_at_589_nm_per_μm": 0, "efficiency_of_an_ideal_solar_cell_0.5_μm_thick_by_direct_absorption_percent": 16.0}, "structure": {"cell": {"a": 11.432, "b": 8.936, "c": 10.033}, "sites": [["Tl", "8g", 0.2294, 0.247, 0.25], ["V", "4a", 0, 0, 0], ["Br", "4c", 0, 0.9144, 0.25], ["Br", "8e", 0.2225, 0, 0], ["Br", "8f", 0, 0.2739, 0.055]], "relaxed_in": "r²SCAN+U+rVV10 (U = 1 eV on V)", "starting_structure": "a calculated one, made by putting other elements into a structure from the Materials Project or the Crystallography Open Database and relaxing it with the learned potential PET-OMat"}, "ground_state": {"method": "r²SCAN+U+rVV10", "program": "dft", "energy_above_hull_meV_per_atom": 27, "magnetic_order": "antiferromagnetic"}, "notes_on_the_results": {"notes": ["Every transition is moved up by 0.93 eV, which makes the least direct gap 2.25 eV, as in HSE06. The band gap in HSE06 is 2.21 eV, and without phonons nothing is absorbed between the two.", "The transition across r²SCAN+U+rVV10's least direct gap is weak: its Kane energy 2|p|²/m is 0.04 eV, as a mean over polarisations (0.12 along a, 0.00 along b and 0.00 along c). The first transition at that point whose mean Kane energy is 1 eV or more lies 1.98 eV higher.", "Some polarisation reaches 1 per μm at 2.26 eV, and at 2.34 eV all of them do, a spread of 0.08 eV. By axis, it is first reached at 2.26 eV along a, 2.34 eV along b and 2.34 eV along c.", "Up to 9 eV, the mean ε₂, smoothed by 0.1 eV, has peaks of 1.4 at 2.8 eV, 3.0 at 4.4 eV and 6.8 at 6.5 eV.", "The mean index rises by 0.1371 from 656 to 486 nm, for an Abbe number of 9.5, which doesn't count, since the crystal absorbs at or near those wavelengths.", "Sunlight (AM1.5G) offers 10.4 mA/cm² above the band gap of 2.21 eV, of which a film 500 nm thick on a mirror, with no reflection at its front, absorbs 9.1. With only the radiative loss of a perfect absorber with that gap, a film's efficiency would be 16.0%."]}, "run_times": {"this_property": ["HSE06 single point with band energies (32 atoms, 4 k-points, bands at 6 k-points, spin-polarised): 97 s on 32 vCPUs (Intel Xeon).", "r²SCAN+U+rVV10 single point with independent-particle optics (32 atoms, 48 k-points, 24-point k-mesh for the optics, 345 bands, k·p interpolation between the k-points, spin-polarised): 7.1 min on 16 vCPUs (Intel Xeon).", "r²SCAN+U+rVV10 single point with independent-particle optics (32 atoms, 48 k-points, 1 k-point for the optics, 72 empty bands, spin-polarised): 3.6 min on 16 vCPUs (Intel Xeon).", "Together these used 3.7 vCPU-hours."]}}